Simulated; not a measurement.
{"formula": "CsSbS2", "space_group": "P2_1/c", "property": "relaxed structure and ground state", "method": {"name": "r²SCAN", "program": "ABINIT 10.8.3", "in_general": "The crystal is relaxed with density functional theory in ABINIT, a plane-wave PAW code, using r²SCAN, a meta-GGA functional, with spin. DFT starts from a learned potential's guess (PET-MAD or PET-OMat) where that lies near the starting structure, and from the starting structure too where the guess goes far. A few collinear magnetic orders are tried wherever a moment survives, and the relaxation keeps the starting symmetry unless such an order lowers it. All this is at 0 K, for perfectly ordered crystals, without zero-point energy, spin–orbit coupling, a Hubbard U or long-range dispersion forces. ABINIT's PAW files are the JTH set, which was made with PBE."}, "values": {"volume_Å3_per_atom": 33.9, "density_g_per_cm3": 3.9, "formation_energy_eV_per_atom": -0.879, "band_gap_eV": 2.14, "least_direct_gap_eV": 2.28, "magnetic_order": "none"}, "structure": {"cell": {"a": 7.84, "b": 9.904, "c": 7.125, "beta": 101.36}, "sites": [["Cs", "4e", 0.1527, 0.0726, 0.2863], ["Sb", "4e", 0.3982, 0.6631, 0.3495], ["S", "4e", 0.1919, 0.7464, 0.5449], ["S", "4e", 0.3075, 0.0654, 0.8061]], "relaxed_in": "r²SCAN", "starting_structure": "a measured one from the Crystallography Open Database", "before_relaxation": {"space_group": "P2_1/c", "cell": {"a": 7.715, "b": 9.784, "c": 7.059, "beta": 101.44}, "sites": [["Cs", "4e", 0.1556, 0.0738, 0.2877], ["Sb", "4e", 0.3987, 0.6651, 0.3505], ["S", "4e", 0.1885, 0.7451, 0.5447], ["S", "4e", 0.3118, 0.0662, 0.8022]]}}, "measured": ["Measured at an unlisted temperature: a = 7.715 Å, b = 9.784 Å, c = 7.059 Å and β = 101.44° (Doklady Akademii Nauk SSSR 251, 603, 1980; COD 1530125). The relaxed volume is 3.9% larger. In the measured cell, the relaxed fractional coordinates put every atom within 0.05 Å of its measured place."], "notes_on_the_results": {"notes": ["Relaxed CsSbS₂: space group P2_1/c, 16 atoms in the primitive cell, 33.90 Å³ per atom, 3.90 g/cm³", "Neighbours: Cs has 8 S at 3.64 to 3.85 Å [1 more S at 4.62 Å]. Sb has 4 S (3 at 2.37 to 2.60 and 1 at 3.17 Å) [SbS₃ trigonal pyramid]. S1 has 2 Sb at 2.47 and 2.60 Å (103° apart) and 4 Cs (2 at 3.64, 1 at 3.65 and 1 at 3.70 Å). S2 has 2 Sb at 2.37 and 3.17 Å (92° apart) and 4 Cs at 3.66 to 3.85 Å. The shortest Cs–Sb distance is 3.93 Å and Sb–Sb 3.96 Å.", "Formation energy: −0.879 eV per atom, from bcc Cs (space group Im-3m), rhombohedral Sb (space group R-3m) and orthorhombic S₈ (space group Fddd).", "Magnetism: no moments survive from a start with parallel spins.", "Band gap (r²SCAN): 2.14 eV, indirect, from a point near k = (0.52, 0.06, −0.29) to a point near k = (0.33, 0, 0). At their nearest, the two edges' k-points lie 0.28 Å⁻¹ apart. The least direct gap is 2.28 eV, at a point near k = (0.5, 0.28, 0). Here k is in the reciprocal axes of the conventional cell."]}, "run_times": {"this_calculation": ["ABINIT, r²SCAN single point, 2 runs (16 atoms): 5.7 min (12 k-points, spin-polarised, light settings) and 9.2 min (40 k-points) on 16 vCPUs.", "The learned potential PET-OMat, finite-difference Hessian to precondition DFT's relaxation (16 atoms): 10 s on 4 vCPUs (AMD EPYC).", "ABINIT, r²SCAN relaxation (16 atoms, 12 k-points, 4 steps): 18 min on 16 vCPUs (AMD EPYC).", "ABINIT, r²SCAN single point with band energies (16 atoms, 20 k-points, bands at 139 k-points): 29 min on 16 vCPUs (Intel Xeon).", "Together these used 17 vCPU-hours."]}}